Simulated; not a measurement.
{"formula": "Nb4Cr2C3P3", "space_group": "C2/c", "property": "plasma frequency and Fermi velocity", "method": {"name": "r²SCAN", "program": "The DFT code and BoltzTraP2 26.3.1", "known_error": "In our tests on 28 metals, its plasma frequencies missed the measured ones by 13% in the median and were mostly too high, most of all in the magnets Fe and FeSn, at 1.7 and 2.6 times the measured."}, "notes": ["BoltzTraP2 interpolated the bands from 1392 irreducible k-points. The sums over the Fermi surface are at 300 K, without spin–orbit coupling. The plasma frequency is Drude's, unscreened. All electrons are taken to have one mean free path λ, which isn't calculated. Correlations that make electrons heavier are left out.", "These are the figures of the magnetic order that is given, and can change much with that order.", "The remaining notes are on the crystal's structure and ground state.", "r²SCAN puts the magnetic metals Cr, Fe and Co too low in energy beside many of their compounds, so one that has been made can seem unstable, most of all where that element is among its competing phases.", "r²SCAN can give a metal moments that are too large, or that the real one lacks, and can choose the wrong order."], "values": {"plasma_frequency_eV": 2.52, "rms_fermi_velocity_1e5_m_per_s": 2.79, "resistivity_times_mean_free_path_1e-16_ohm_m2": 25.9, "lowest_plasma_frequency_eV": 2.4, "highest_plasma_frequency_eV": 2.63, "resistivity_times_mean_free_path_along_best_axis_1e-16_ohm_m2": 24.7, "resistivity_times_mean_free_path_along_worst_axis_1e-16_ohm_m2": 27.0, "spin_polarisation_of_current_percent": -48}, "structure": {"cell": {"a": 9.681, "b": 5.588, "c": 11.882, "beta": 105.88}, "sites": [["Nb", "8f", 0.1172, 0.09, 0.1016], ["Nb", "8f", 0.219, 0.0806, 0.3986], ["Cr", "8f", 0.0483, 0.4175, 0.9004], ["C", "4c", 0.25, 0.25, 0], ["C", "8f", 0.0817, 0.2556, 0.4999], ["P", "4e", 0, 0.894, 0.25], ["P", "8f", 0.1542, 0.429, 0.2495]], "relaxed_in": "r²SCAN", "starting_structure": "a calculated one from the Open Quantum Materials Database"}, "ground_state": {"method": "r²SCAN", "program": "dft", "energy_above_hull_meV_per_atom": 65, "magnetic_order": "ferromagnetic"}, "notes_on_the_results": {"notes": ["The plasma frequency is 2.63 eV at 6° from the normal to the bc plane, 2.50 along b and 2.40 at 6° from c, with a root mean square of 2.52.", "The resistivity times λ is 24.7 × 10⁻¹⁶ Ω m² at 2° from a, 26.0 along b and 27.0 at 2° from the normal to the ab plane, with a harmonic mean of 25.9.", "The mean plasma frequency is 1.29 eV for the majority spin and 2.16 eV for the minority spin, which add in squares. In these sums the two spins have 0.27 and 0.13 states per eV and atom, with root-mean-square velocities of 1.75 and 4.19 × 10⁵ m/s. With one relaxation time, the current's spin polarisation is 48%, in favour of the minority spin."]}, "run_times": {"this_property": ["r²SCAN single point with band energies, 11 runs (24 atoms, 288 k-points, spin-polarised): from 68 s (bands at 348 k-points) to 3.3 min (bands at 320 k-points) on 16 vCPUs, summing to 25 min.", "BoltzTraP2, band interpolation and Boltzmann transport, 4 runs (24 atoms): from 4 s (15 bands, 82 irreducible k-points) to 12 s (17 bands, 1,392 irreducible k-points) on 4 vCPUs (Intel Xeon), summing to 30 s.", "Together these used 6.8 vCPU-hours."]}}